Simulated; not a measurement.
{"formula": "Ba2PdPtGa6", "space_group": "R-3m", "property": "orbital make-up of the electronic states", "method": {"name": "r²SCAN, with Löwdin's projections of the states", "program": "our DFT code", "known_error": "In our tests on 61 crystals, our DFT code and VASP agreed within 0.05 eV on a centre and 1 point on a share nine times in ten, but another choice of orbitals often changes a share by 10 to 60% of itself, and typically moves a centre by 0.1 eV, or by 0.3 for an early metal's d and 0.7 for a metal's p."}, "notes": ["Our DFT code projects the states on free atoms' orbitals, made orthogonal by Löwdin's method, and our own script averages over energy, so counts and shares are approximate.", "A shell's centre is the mean energy of the middle 80% of its filled states, over all its element's atoms, and its marks are the means around their 10% and 90% points. Its count includes its share of the bonds, so a formally empty shell has one too.", "Energies are from the Fermi level, and states are counted down to −12 eV, or −17 for Ba 5p, Ga 4s and Ga 4p. A shell may have gaps between its marks, so its centre is a mean and needn't be a level. Weight in a distant band can pull a mark far out, and the centre too.", "Densities of states are of both spins, and are converged to about 5%, except beside narrow peaks and in dips. Those at the Fermi level are averaged over about 0.1 eV, so beside a steep edge they take in its tail.", "The rest of the states lies in shells that aren't named, such as most elements' outer s, or in no orbital, as between the atoms. Most metals' empty p shells aren't projected on, so their neighbours' counts and shares take in part of that weight.", "The empty d shell of Ba is projected on for the shares, and not for the counts.", "The d shell of Ba is wide enough to take in part of the neighbours' states, so its weight at the Fermi level can be too high.", "These states are calculated without spin–orbit coupling, which would split Ba 5p and Pt 5d."], "structure": {"cell": {"a": 6.583, "c": 17.913}, "sites": [["Ba", "6c", 0, 0, 0.2046], ["Pd", "3a", 0, 0, 0], ["Pt", "3b", 0, 0, 0.5], ["Ga", "18h", 0.1323, 0.8677, 0.6165]], "relaxed_in": "r²SCAN", "starting_structure": "a calculated one from the Alexandria database"}, "values": {"filled_shells": {"Ba 5p": {"electrons_per_atom": 5.9, "centre_eV": -14.06, "lower_mark_eV": -14.3, "upper_mark_eV": -13.4}, "Pd 4d": {"electrons_per_atom": 9.2, "centre_eV": -4.25, "lower_mark_eV": -5.8, "upper_mark_eV": -2.7}, "Pt 5d": {"electrons_per_atom": 9.0, "centre_eV": -3.74, "lower_mark_eV": -5.5, "upper_mark_eV": -2.2}, "Ga 4s": {"electrons_per_atom": 1.2, "centre_eV": -6.6, "lower_mark_eV": -9.7, "upper_mark_eV": -2.2}, "Ga 4p": {"electrons_per_atom": 2.3, "centre_eV": -3.26, "lower_mark_eV": -8.5, "upper_mark_eV": -0.6}}, "states_at_the_fermi_level_per_eV_per_atom": 0.22, "mean_states_per_eV_per_atom_in_ranges_from_the_fermi_level": {"−1.5 to 0 eV": 0.42, "−0.3 to 0 eV": 0.23, "0 to 0.3 eV": 0.25, "0 to 1.5 eV": 0.39}, "shares_at_the_fermi_level_percent": {"Ga 4p": 46, "Ba 5d": 21, "Ga 4s": 13, "Pt 5d": 9, "Pd 4d": 5, "the rest": 6}, "states_at_the_fermi_level_per_eV_per_atom_of_its_element": {"Ba 5d": 0.23, "Pd 4d": 0.11, "Pt 5d": 0.2, "Ga 4s": 0.048, "Ga 4p": 0.17}}, "ground_state": {"method": "r²SCAN", "program": "our DFT code", "energy_above_hull_meV_per_atom": 49, "magnetic_order": "none"}, "notes_on_the_results": {"notes": ["Within 1.5 eV of the Fermi level the density of states, per eV and atom and averaged over about 0.1 eV, is highest (0.77) at −0.85 eV. It stays above half of that from −1.13 to −0.53 eV. Within 1.5 eV of the Fermi level it is lowest (0.19) at −0.10 eV."]}, "run_times": {"this_property": ["Our DFT code, r²SCAN single point with density of states, 2 runs (10 atoms, 7×7×7 k-mesh, 12×12×12 k-mesh for the density of states): 22 to 27 s each on 16 vCPUs (AMD EPYC).", "Of these, the runs added for the analysis of the shells (methods run: r²SCAN) used 5.9 vCPU-minutes.", "Of these, the runs added for the analysis of the Fermi level (methods run: r²SCAN) used 7.2 vCPU-minutes.", "A calculation may also rest on runs that weren't added for it."]}}